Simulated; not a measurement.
{"material": "amorphous SiO₂/largely crystalline HfO₂ with an oxide layer of 50% Po and 50% Y, at 3.6×10¹⁴ cations/cm²", "family": "thinner and thicker dipole layers between amorphous silica and largely crystalline hafnia", "design": {"dopant": "Y", "codopant": "Po", "share": 50, "cations": 4}, "added_cations_1e14_per_cm2": {"Po": 1.81, "Y": 1.81}, "method": "Learned potentials made this structure. NEP89 quenched the two films, and PET-MAD relaxed them, and then, with every mass set to 25 u, melted the middle of the stack at 5000 K, held it at 3200 K for 4.5 ps, cooled it to 1400 K in 9 ps and then to 100 K, and relaxed it. r²SCAN at 500 eV (PAW, Γ point, dipole correction) then relaxed it for up to 12 steps, towards 0.12 eV/Å. Atoms tagged 0 stayed where the potentials put them, and those tagged 2 moved as one body. The undoped stacks' and crystalline oxides' values were calculated beforehand in the DFT code, with the same PAW files. A threshold shift is the vacuum step of a blank, which is the same stack with a layer of HfO₂, less this stack's. The blank's layer has as many cations as this one. What HSE06 adds to the blank is taken from a blank with eight. No cell was tested for whether bonds still join the silica to the hafnia.", "check_against_measurements": "At this dose the method failed its check. With La, Al and Y, mean shifts from the blank were 0.165 V off, where predicting no shift gives 0.166, though the three came out in the measured order. From the stack with no layer, which wasn't the check's zero, they were 0.05 V off. The measured values were interpolated or scaled from other doses, and the other elements and quantities are unchecked at this one. No measured shift was compared for Po. Measured with Y alone, in other stacks: −0.14 V for 0.1 nm of its oxide, and −0.22 V for 0.7 nm (Zheng et al., IEEE Transactions on Electron Devices, 2022).", "limits": "There is no silicon channel, gate metal or fixed charge, and the layer was put at the interface by hand. The potentials have no explicit long-range electrostatics. PET-MAD's energies favour large dipoles more than r²SCAN's do, so it probably exaggerates differences between layers. The slab's free faces can set its gap. The melt's height is fixed by an assumed volume for each oxide, which the added thickness mostly repeats.", "note": "This is one small glass. Its step scatters from glass to glass by 0.6 to 1.2 V, depending on the layer, so only the mean of many is a prediction. A state's shares are as the DFT code divides it among the atoms, and another division would give other shares.", "zero_of_the_shifts": "The blank only adds HfO₂ to HfO₂, which should shift nothing, yet its vacuum step lies 0.21 ± 0.05 V from that of the stack with no layer, for an unknown cause. So the zero of these shifts is unsure by about that much, and those from the blank were mostly more negative than the measured ones.", "threshold_shift_of_all_cells_V": {"mean": -0.517, "standard_error": 0.073, "cells": 127, "mean_from_the_stack_with_no_layer": -0.297}, "r2SCAN": {"vacuum_step_hafnia_less_silica_eV": 0.237, "slab_gap_eV": 2.502, "highest_filled_state_shares": {"O": 0.95, "Si": 0.02, "Hf": 0.01, "Y": 0.01, "Po": 0.0}, "lowest_empty_state_shares": {"O": 0.46, "Si": 0.03, "Hf": 0.01, "Y": 0.0, "Po": 0.49}, "threshold_shift_V": -2.024, "largest_force_left_eV_per_angstrom": 0.268, "dopants": {"Po": {"effective_coordination_number": 3.33, "oxygen_bond_angstrom": 2.007, "share_of_its_oxygens_on_Si": 0.86, "share_of_its_oxygens_on_Hf": 0.29}, "Y": {"effective_coordination_number": 4.94, "oxygen_bond_angstrom": 2.237, "share_of_its_oxygens_on_Si": 0.18, "share_of_its_oxygens_on_Hf": 0.82}}, "Si_O_Si_bridges": 40, "oxygens_on_one_Si": 16, "O_O_bonds": 0}, "structure_from_the_learned_potentials": {"cell_angstrom": [10.5, 10.5, 28.0], "elements": "O O O O O Si Si O Si Si Si Si O O O O O O Si O O O Si O Si Si O Si Si O O O O O O Si O O O O Si O O O O Si Si Si O O O Si Si Si O O O O O O O Si O O O Si O O Si Si O O Hf O O O Hf Hf O O O O Hf O O Hf O O Hf O Hf O O O Hf O O O O O Hf Hf O O O O O O O Hf O O O O O O O Hf Hf Hf Hf O O O O O Hf O O Hf Hf O O Hf Hf O O Hf Hf O Hf Hf O O O Y Po O Po O O Y O O O", "tags": "00011101110100101100001110110011101000110001010010101100001001111000111112211211212111211122221112222112222221121112112221112222221211211211122111111111111", "positions_angstrom": [[0.65, 7.372, 8.746], [7.923, 1.244, 8.975], [8.606, 9.774, 5.962], [10.225, 1.697, 14.866], [2.846, 0.207, 11.348], [7.679, 7.002, 10.078], [7.054, 9.508, 6.404], [6.51, 8.053, 10.609], [8.006, 2.86, 9.408], [5.304, 3.277, 11.292], [3.577, 5.791, 7.337], [0.619, 8.275, 13.862], [9.646, 9.429, 8.269], [1.666, 3.479, 5.41], [9.033, 7.887, 10.208], [0.365, 2.667, 7.508], [0.257, 3.388, 12.806], [1.344, 3.721, 10.316], [6.63, 6.561, 7.14], [2.725, 1.775, 7.031], [2.504, 6.864, 6.738], [7.392, 6.573, 8.584], [0.733, 2.999, 14.386], [0.454, 1.376, 11.235], [4.33, 9.609, 15.103], [6.426, 0.661, 8.712], [5.489, 0.276, 9.95], [0.184, 3.002, 11.231], [10.016, 9.482, 6.701], [9.395, 3.806, 5.637], [9.255, 3.168, 10.419], [3.411, 5.618, 13.873], [4.879, 7.034, 17.171], [0.58, 0.2, 6.518], [5.065, 9.782, 12.225], [1.262, 1.297, 7.521], [8.175, 3.65, 7.95], [7.003, 2.709, 5.711], [6.566, 3.046, 10.22], [4.776, 1.947, 12.132], [0.353, 3.848, 6.361], [1.536, 0.612, 8.95], [5.041, 6.431, 7.428], [2.291, 2.751, 14.592], [3.737, 4.37, 6.591], [2.986, 6.562, 12.662], [5.783, 1.675, 6.02], [3.136, 2.977, 6.026], [5.881, 9.588, 14.824], [4.432, 2.27, 5.293], [1.618, 6.834, 17.168], [7.929, 3.869, 6.364], [2.676, 4.67, 10.208], [1.408, 0.311, 10.534], [6.676, 9.743, 7.977], [6.801, 7.912, 6.235], [5.627, 1.62, 7.654], [6.175, 0.134, 5.578], [2.428, 5.789, 11.349], [0.434, 5.36, 6.978], [0.163, 8.031, 6.285], [10.301, 8.532, 9.435], [0.69, 9.348, 10.514], [5.71, 4.415, 12.338], [1.945, 7.72, 13.079], [0.928, 6.899, 7.191], [2.892, 5.455, 8.768], [7.207, 5.324, 6.253], [4.046, 0.562, 12.522], [9.952, 0.112, 14.918], [4.008, 3.768, 10.419], [0.072, 7.607, 15.181], [10.008, 2.945, 17.117], [1.46, 0.386, 20.694], [10.204, 8.491, 22.704], [6.696, 6.732, 19.088], [6.258, 6.311, 12.588], [3.207, 1.802, 21.178], [9.405, 9.884, 16.292], [10.153, 1.585, 19.049], [6.708, 0.432, 22.649], [7.404, 7.946, 13.228], [10.205, 7.051, 21.181], [0.71, 9.894, 14.171], [3.681, 8.091, 15.208], [8.389, 5.715, 18.492], [4.955, 8.165, 20.89], [10.221, 6.818, 19.017], [1.426, 0.349, 18.562], [0.213, 4.006, 15.542], [4.956, 9.639, 22.279], [8.467, 5.637, 20.695], [3.206, 0.433, 22.65], [8.453, 8.163, 20.893], [4.604, 6.046, 15.432], [3.232, 1.535, 18.942], [8.342, 1.727, 17.099], [6.702, 8.491, 22.707], [4.956, 2.917, 20.887], [6.708, 5.682, 22.65], [4.956, 4.388, 22.278], [1.513, 5.493, 18.644], [6.822, 9.744, 17.842], [10.209, 5.682, 22.654], [3.206, 5.684, 22.652], [3.207, 8.493, 22.705], [8.467, 0.385, 20.695], [1.458, 5.636, 20.695], [10.208, 0.431, 22.652], [10.422, 8.069, 17.237], [10.393, 4.331, 18.482], [8.456, 2.914, 20.892], [3.356, 9.517, 18.968], [10.092, 9.532, 18.727], [8.549, 7.188, 17.086], [1.456, 8.164, 20.894], [8.266, 4.274, 17.043], [3.158, 8.244, 17.469], [3.205, 7.053, 21.18], [6.704, 7.052, 21.181], [1.456, 9.638, 22.28], [5.142, 1.795, 17.004], [6.277, 6.269, 14.56], [3.248, 6.803, 19.124], [4.961, 0.39, 20.694], [10.208, 3.241, 22.702], [8.457, 9.637, 22.28], [6.704, 3.243, 22.703], [1.459, 2.914, 20.89], [1.459, 4.387, 22.279], [8.481, 0.254, 18.536], [3.208, 3.242, 22.704], [6.693, 1.542, 19.081], [4.971, 5.548, 18.588], [6.705, 1.804, 21.179], [1.512, 9.411, 17.108], [1.265, 1.799, 17.144], [8.46, 4.388, 22.279], [4.944, 0.329, 18.456], [6.522, 4.254, 18.924], [6.712, 2.975, 17.467], [10.208, 1.801, 21.178], [4.957, 5.638, 20.693], [3.097, 4.386, 18.176], [7.656, 5.869, 11.172], [3.196, 2.722, 16.668], [4.665, 8.916, 10.486], [4.073, 10.036, 16.663], [8.412, 9.333, 12.292], [4.434, 7.207, 12.064], [8.56, 10.321, 14.055], [7.412, 8.69, 15.909], [3.623, 0.207, 14.036], [5.128, 4.449, 16.579], [10.021, 8.182, 12.635]]}, "structure_after_r2SCAN": {"cell_angstrom": [10.5, 10.5, 28.0], "elements": "O O O O O Si Si O Si Si Si Si O O O O O O Si O O O Si O Si Si O Si Si O O O O O O Si O O O O Si O O O O Si Si Si O O O Si Si Si O O O O O O O Si O O O Si O O Si Si O O Hf O O O Hf Hf O O O O Hf O O Hf O O Hf O Hf O O O Hf O O O O O Hf Hf O O O O O O O Hf O O O O O O O Hf Hf Hf Hf O O O O O Hf O O Hf Hf O O Hf Hf O O Hf Hf O Hf Hf O O O Y Po O Po O O Y O O O", "tags": "00011101110100101100001110110011101000110001010010101100001001111000111112211211212111211122221112222112222221121112112221112222221211211211122111111111111", "positions_angstrom": [[0.65, 7.372, 8.746], [7.923, 1.244, 8.975], [8.606, 9.774, 5.962], [10.232, 1.959, 14.804], [2.765, 0.367, 11.356], [7.601, 7.061, 10.077], [7.054, 9.508, 6.404], [6.325, 8.064, 10.403], [7.965, 2.876, 9.397], [5.254, 3.378, 11.212], [3.577, 5.791, 7.337], [0.476, 8.541, 13.693], [9.646, 9.429, 8.269], [1.666, 3.479, 5.41], [8.959, 7.938, 10.173], [0.365, 2.667, 7.508], [0.222, 3.545, 12.709], [1.273, 3.752, 10.222], [6.63, 6.561, 7.14], [2.725, 1.775, 7.031], [2.504, 6.864, 6.738], [7.392, 6.573, 8.584], [0.628, 3.286, 14.336], [0.344, 1.448, 11.159], [4.38, 9.974, 15.092], [6.426, 0.661, 8.712], [5.465, 0.29, 9.925], [0.118, 3.075, 11.179], [10.016, 9.482, 6.701], [9.395, 3.806, 5.637], [9.181, 3.244, 10.401], [3.164, 5.961, 13.905], [4.761, 7.678, 17.091], [0.58, 0.2, 6.518], [4.94, 9.866, 12.199], [1.262, 1.297, 7.521], [8.175, 3.65, 7.95], [7.003, 2.709, 5.711], [6.517, 3.11, 10.152], [4.812, 2.031, 12.03], [0.353, 3.848, 6.361], [1.536, 0.612, 8.95], [5.041, 6.431, 7.428], [2.188, 3.204, 14.623], [3.737, 4.37, 6.591], [2.796, 6.739, 12.567], [5.783, 1.675, 6.02], [3.136, 2.977, 6.026], [5.935, 9.701, 14.941], [4.432, 2.27, 5.293], [1.485, 7.491, 17.131], [7.929, 3.869, 6.364], [2.609, 4.687, 10.194], [1.334, 0.369, 10.544], [6.676, 9.743, 7.977], [6.801, 7.912, 6.235], [5.627, 1.62, 7.654], [6.175, 0.134, 5.578], [2.328, 5.798, 11.33], [0.434, 5.36, 6.978], [0.163, 8.031, 6.285], [10.27, 8.526, 9.451], [0.649, 9.385, 10.508], [5.557, 4.558, 12.231], [1.755, 7.947, 12.817], [0.928, 6.899, 7.191], [2.892, 5.455, 8.768], [7.207, 5.324, 6.253], [4.014, 0.714, 12.461], [9.755, 0.445, 14.608], [3.925, 3.766, 10.35], [0.157, 7.925, 15.099], [9.788, 3.582, 17.053], [1.269, 1.187, 20.657], [10.014, 9.292, 22.667], [6.562, 7.548, 18.929], [6.132, 6.457, 12.555], [3.017, 2.604, 21.141], [9.146, 10.136, 15.864], [9.935, 2.341, 19.016], [6.518, 1.234, 22.612], [7.072, 8.212, 12.976], [10.015, 7.852, 21.144], [0.513, 10.176, 13.851], [3.493, 8.582, 15.133], [8.273, 6.32, 18.483], [4.765, 8.967, 20.854], [10.051, 7.566, 18.972], [1.204, 1.027, 18.506], [-0.063, 4.369, 15.325], [4.766, 10.44, 22.242], [8.277, 6.438, 20.658], [3.016, 1.234, 22.614], [8.263, 8.964, 20.856], [4.352, 6.589, 15.372], [3.035, 2.308, 18.896], [8.125, 2.338, 17.024], [6.512, 9.293, 22.67], [4.766, 3.718, 20.85], [6.517, 6.483, 22.613], [4.766, 5.189, 22.241], [1.311, 6.232, 18.644], [6.565, 10.466, 18.247], [10.019, 6.483, 22.617], [3.016, 6.485, 22.615], [3.017, 9.294, 22.668], [8.277, 1.187, 20.658], [1.268, 6.437, 20.658], [10.018, 1.232, 22.615], [10.239, 8.696, 16.984], [10.216, 5.064, 18.345], [8.266, 3.715, 20.855], [3.058, 10.298, 18.896], [9.82, 10.295, 18.446], [8.452, 7.653, 16.986], [1.265, 8.965, 20.857], [8.092, 4.885, 17.006], [2.95, 8.927, 17.446], [3.014, 7.854, 21.143], [6.514, 7.854, 21.144], [1.266, 10.439, 22.243], [4.94, 2.426, 16.964], [6.017, 6.436, 14.493], [3.099, 7.58, 19.078], [4.771, 1.191, 20.657], [10.018, 4.043, 22.665], [8.266, 10.438, 22.243], [6.514, 4.044, 22.666], [1.269, 3.715, 20.854], [1.268, 5.188, 22.242], [8.282, 1.046, 18.601], [3.018, 4.043, 22.667], [6.479, 2.384, 19.053], [4.786, 6.243, 18.573], [6.515, 2.605, 21.142], [1.344, 10.084, 17.005], [1.076, 2.485, 17.141], [8.27, 5.189, 22.242], [4.706, 1.067, 18.485], [6.388, 5.036, 18.857], [6.496, 3.66, 17.421], [10.018, 2.602, 21.141], [4.767, 6.44, 20.656], [2.911, 5.134, 18.201], [7.585, 5.968, 11.201], [3.015, 3.421, 16.715], [4.554, 8.996, 10.482], [4.186, 10.461, 16.658], [8.224, 9.554, 12.191], [4.272, 7.312, 11.952], [8.519, 11.021, 13.508], [6.724, 8.906, 16.798], [3.716, 0.56, 14.022], [4.889, 5.078, 16.62], [9.718, 8.321, 12.65]]}, "run_times": ["melt and quench of 2 cells with the learned potential PET-MAD, 64 runs (155 atoms): 2,011 to 4,575 s each on 4 vCPUs (AMD EPYC, Intel Xeon).", "r²SCAN relaxation, 128 runs (155 atoms): 317 to 1,698 s each on 16 vCPUs (AMD EPYC, Intel Xeon).", "HSE06 single point, 4 runs (155 atoms): 602 to 861 s each on 16 vCPUs (AMD EPYC)."]}